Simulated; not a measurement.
{"formula": "NaTbP2S6", "space_group": "P-1", "property": "electric field gradients and quadrupole couplings", "method": {"name": "r²SCAN", "program": "our DFT code", "known_error": "In our tests on 74 crystals, 83 quadrupole couplings of various elements lay typically 10% from the measured ones, and within 25% four times in five, though small ones can be far off."}, "notes": ["The gradients are for atoms at rest. Vzz is the tensor's principal value of largest size. A coupling is the size of eQVzz/h, for the isotope's tabulated quadrupole moment Q (Stone, IAEA, INDC(NDS)-0833, 2021). A site's number counts its element's sites in the structure's order.", "Any hyperfine field from the 4f moments of Tb is left out.", "The remaining notes are on the crystal's structure and ground state.", "Tb is calculated as trivalent, with its 4f electrons held in the core, so their moment and levels are left out. Its PAW file is pslibrary's, regenerated with an added f projector that was set by agreement with VASP.", "The gap in r²SCAN is usually too narrow, but the 4f levels that are left out, above all Pr's and Tb's, can really lie inside a wide gap, and make the real one narrower still."], "caution": "Some of these results are doubtful; see the notes after them.", "values": {"sites": {"Na": {"Vzz_1e21_V_per_m2": 0.72, "asymmetry": 0.81, "Vzz_axis": "towards a neighbouring S", "isotope": "23Na", "quadrupole_coupling_size_MHz": 1.81, "highest_NQR_line_MHz": 0.999}, "Tb": {"Vzz_1e21_V_per_m2": null}, "P1": {"Vzz_1e21_V_per_m2": 0.79, "asymmetry": 0.86}, "P2": {"Vzz_1e21_V_per_m2": 1.18, "asymmetry": 0.33}, "S1": {"Vzz_1e21_V_per_m2": 17.6, "asymmetry": 0.3, "isotope": "33S", "quadrupole_coupling_size_MHz": 29.5, "highest_NQR_line_MHz": 14.9}, "S2": {"Vzz_1e21_V_per_m2": 17.6, "asymmetry": 0.25, "isotope": "33S", "quadrupole_coupling_size_MHz": 29.6, "highest_NQR_line_MHz": 14.9}, "S3": {"Vzz_1e21_V_per_m2": 17.8, "asymmetry": 0.23, "isotope": "33S", "quadrupole_coupling_size_MHz": 29.8, "highest_NQR_line_MHz": 15.0}, "S4": {"Vzz_1e21_V_per_m2": 16.9, "asymmetry": 0.13, "isotope": "33S", "quadrupole_coupling_size_MHz": 28.4, "highest_NQR_line_MHz": 14.2}, "S5": {"Vzz_1e21_V_per_m2": 17.2, "asymmetry": 0.23, "isotope": "33S", "quadrupole_coupling_size_MHz": 28.8, "highest_NQR_line_MHz": 14.5}, "S6": {"Vzz_1e21_V_per_m2": 18.4, "asymmetry": 0.23, "isotope": "33S", "quadrupole_coupling_size_MHz": 30.8, "highest_NQR_line_MHz": 15.5}}}, "structure": {"cell": {"a": 6.945, "b": 7.171, "c": 9.165, "alpha": 87.12, "beta": 87.93, "gamma": 87.78}, "sites": [["Na", "2i", 0.0302, 0.1015, 0.223], ["Tb", "2i", 0.4789, 0.6186, 0.2484], ["P", "2i", 0.1474, 0.5393, 0.5289], ["P", "2i", 0.4344, 0.8925, 0.9356], ["S", "2i", 0.1456, 0.5346, 0.7497], ["S", "2i", 0.1957, 0.7889, 0.4285], ["S", "2i", 0.2068, 0.8008, 0.0599], ["S", "2i", 0.3327, 0.3368, 0.4525], ["S", "2i", 0.3574, 0.3168, 0.0618], ["S", "2i", 0.3724, 0.0181, 0.7412]], "relaxed_in": "r²SCAN", "starting_structure": "a calculated one from the Open Quantum Materials Database"}, "ground_state": {"method": "r²SCAN", "program": "our DFT code", "energy_above_hull_meV_per_atom": 0, "magnetic_order_without_4f_moments": "none"}, "notes_on_the_results": {"notes": ["In 10²¹ V/m², Vzz comes out as −7.81 (asymmetry 0.83) at Tb. That isn't given as a value, since the 4f electrons are frozen as a round shell, which leaves out their own gradient.", "Where the asymmetry is near 1, Vzz's sign and axis say little."]}, "run_times": {"this_property": ["Our DFT code, r²SCAN single point with electric field gradients (20 atoms, 96 k-points): 13 s on 16 vCPUs (AMD EPYC)."]}}